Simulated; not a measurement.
{"formula": "CdFeSnO4", "space_group": "Imma", "property": "relaxed structure and formation energy", "method": {"name": "r²SCAN+U (U = 2.5 eV on Fe)", "program": "dft", "known_error": "On oxides and halides with a U in our tests, it missed measured formation enthalpies by 0.03 eV per atom and volumes by 1% on average. Its competing phases and elements may have used any of our builds. Put on one zero, their energies agreed within 0.13 meV per atom in nine of ten, but about one magnetic run in fifty ended in another state."}, "notes": ["A learned potential took the relaxation's first steps, and DFT finished it. No distortion of lower symmetry was looked for, except any that an order of spins or orbitals brings, so the crystal may be unstable against one.", "The values with spin–orbit coupling rest on a further run, with no atom moved and the spins started along c. All the others leave it out.", "The hull is built from a list of measured and predicted phases of these elements, in the same method. Most of those were relaxed by a learned potential and then loosely by DFT, which in a few left the potential's cell as it was.", "The energies of the metals with a U, and of O₂, F₂ and Cl₂, each have a shift that is fitted to measured formation enthalpies.", "A label such as O1 counts that element's sites, in the structure's order.", "The formation energy is relative to hcp Cd, Fe's fitted energy, grey Sn and O₂'s fitted energy.", "Our list of phases has no other structure of this formula, so none was compared.", "r²SCAN+U can choose the wrong magnetic order, or give one to a crystal that really has none."], "caution": "Some of these results are doubtful; see the notes after them.", "structure": {"cell": {"a": 6.302, "b": 6.362, "c": 9.108}, "sites": [["Cd", "4e", 0, 0.25, 0.6403], ["Fe", "4c", 0.25, 0.25, 0.25], ["Sn", "4a", 0, 0, 0], ["O", "8h", 0, 0.0302, 0.2235], ["O", "8i", 0.2186, 0.25, 0.0034]], "relaxed_in": "r²SCAN+U (U = 2.5 eV on Fe)", "before_relaxation": {"source": "a calculated one from the Alexandria database", "space_group": "Imma", "cell": {"a": 6.292, "b": 6.488, "c": 9.293}, "sites": [["Cd", "4e", 0, 0.25, 0.6414], ["Fe", "4c", 0.25, 0.25, 0.25], ["Sn", "4a", 0, 0, 0], ["O", "8h", 0, 0.0272, 0.2222], ["O", "8i", 0.2216, 0.25, 0.0069]]}}, "values": {"formation_energy_eV_per_atom": -1.656, "energy_above_hull_meV_per_atom": 1, "band_gap_eV": 0.0, "states_at_fermi_level_per_eV_per_atom": 0.04, "unenhanced_sommerfeld_coefficient_mJ_per_K2_per_mol_of_atoms": 0.1, "density_g_per_cm3": 6.38, "volume_Å3_per_atom": 13.04, "magnetic_order": "antiferromagnetic", "kind_of_order_is_decided_in_this_method": false, "net_moment_μB_per_formula_unit": 0.0, "formation_energy_with_spin_orbit_eV_per_atom": -1.652, "band_gap_with_spin_orbit_eV": 0.0, "states_at_fermi_level_with_spin_orbit_per_eV_per_atom": 0.04, "dimensions_of_bonding": 3, "is_polar": false, "nearest_neighbours_Å": {"Sn–O": 2.04, "Fe–O": 2.12, "Cd–O": 2.17}, "neighbours": {"Cd": "4 O (2 at 2.17 and 2 at 2.20 Å) [CdO₄ tetrahedron]", "Fe": "6 O (4 at 2.12 and 2 at 2.25 Å) [FeO₆ octahedron, angles 80 to 100°]", "Sn": "6 O (2 at 2.04 and 4 at 2.10 Å) [SnO₆ octahedron, angles 82 to 98°]", "O1": "1 Sn at 2.04 Å, 2 Fe at 2.12 Å and 1 Cd at 2.17 Å", "O2": "2 Sn at 2.10 Å, 1 Cd at 2.20 Å and 1 Fe at 2.25 Å"}, "shortest_distances_of_other_pairs_Å": {"Fe–Fe": 3.15, "Sn–Sn": 3.18, "Fe–Sn": 3.19, "Cd–Sn": 3.64, "Cd–Fe": 3.69, "Cd–Cd": 3.73}, "lowest_mixture_of_other_formulas": [{"formula": "Fe3O4", "space_group": "Imma", "share_of_atoms": 0.333, "formation_energy_eV_per_atom": -1.65, "structure_is_from": "the Materials Project"}, {"formula": "Cd2SnO4", "space_group": "Pbam", "share_of_atoms": 0.333, "formation_energy_eV_per_atom": -1.634, "structure_is_from": "the Materials Project"}, {"formula": "SnO2", "space_group": "P4_2/mnm", "share_of_atoms": 0.286, "formation_energy_eV_per_atom": -1.968, "structure_is_from": "the Materials Project"}, {"formula": "Cd", "share_of_atoms": 0.048}], "energy_above_that_mixture_meV_per_atom": 1}, "notes_on_the_results": {"notes": ["The states at the Fermi level are averaged over about 0.1 eV. Its bands overlap so little that this average may be what gives it most of them, so they and the Sommerfeld coefficient are only rough.", "Through its 4 O, Cd shares corners with 6 Fe and 6 Sn. Through its 6 O, Fe shares edges with 2 Fe and 4 Sn, and corners with 6 Cd. Through its 6 O, Sn shares edges with 4 Fe and 2 Sn, and corners with 6 Cd.", "The magnetic order is undecided, since the lowest states are too close to rank with confidence.", "Occupations of the d shells' natural orbitals, out of 1 for each spin, with U = 2.5 eV on Fe: Fe, majority 1.00 × 3, 0.99 × 2 and minority 0.98, 0.13, 0.09, 0.03, 0.02.", "The electrons with a U may settle in several states, and this is the lowest that a search found in this cell.", "Any gap is under 0.05 eV, as the valence and conduction bands touch or nearly do.", "With spin–orbit coupling it has no gap, as the valence and conduction bands touch. Without it there is none, as they touch.", "The crystal comes out as a metal with its U, which suits insulators: a U favours moments, and an order of charges or orbitals that would open a gap can be missed."]}, "run_times": {"relaxation_and_ground_state": ["The learned potential PET-OMat, first guess at the structure, which DFT may not use (14 atoms): 8 s on 4 vCPUs (AMD EPYC).", "r²SCAN+U single point, 7 runs: from 20 s (14 atoms, 48 k-points, spin-polarised) to 38 s (28 atoms, 18 k-points, spin-polarised, light settings) on 4 vCPUs (Intel Xeon), summing to 3.3 min.", "r²SCAN+U single point, 10 runs (spin-polarised): from 6 s (14 atoms, 6×6×6 k-mesh, light settings) to 29 s (28 atoms, 72 k-points, light settings) on 16 vCPUs, summing to 3.0 min.", "r²SCAN+U search for the lowest filling of the orbitals, 2 runs (spin-polarised, light settings): 53 s (28 atoms, 8 k-points) and 2.6 min (14 atoms, 16 k-points) on 4 vCPUs (Intel Xeon).", "r²SCAN+U relaxation (14 atoms, 192 k-points, spin-polarised, 6 steps): 24 s on 16 vCPUs (Intel Xeon).", "r²SCAN+U single point with band energies, 2 runs (28 atoms, 240 k-points, spin-polarised): 66 s (bands at 16 k-points) and 97 s (bands at 123 k-points) on 16 vCPUs (Intel Xeon).", "r²SCAN+U single point with density of states (28 atoms, 64 k-points, 512-point k-mesh for the density of states, spin-polarised): 85 s on 16 vCPUs (Intel Xeon).", "r²SCAN+U+SOC single point with density of states (28 atoms, 64 k-points, 512-point k-mesh for the density of states): 17 min on 16 vCPUs (Intel Xeon).", "r²SCAN+U+SOC single point with band energies (28 atoms, 64 k-points, bands at 15 k-points): 98 s on 16 vCPUs (Intel Xeon).", "Together these used 7.5 vCPU-hours."]}}